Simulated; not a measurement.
{"formula": "Nb9Ni4Ge", "space_group": "I4/mcm", "property": "surface energy and work function", "of": {"face": "(1 0 0)", "terminations": ["Nb, with Nb at 0.55 Å and 2 Ni at 1.12 Å beneath it as cut", "Ni, with Nb at 0.60 Å beneath it as cut"]}, "method": {"name": "r²SCAN on a slab", "program": "dft", "known_error": "In our r²SCAN tests, work functions were 0.2 eV too low on average and up to 0.7 (37 faces of 16 crystals), and five elements' mean surface energies within 21% of measurement; compounds' are untested."}, "notes": ["The slab has no spin, so any moment that Ni would take up at the face is left out.", "The surface stress is rough: in our test on one face of a metal, it went from 0.8 to 1.9 N/m with the mesh and the thickness.", "The cut breaks 27.2 Nb–Nb (2.54 to 3.44 Å), 24.2 Nb–Ni (2.74 to 2.83 Å), 6.0 Nb–Ge (2.74 Å) and 6.0 Ni–Ni (2.55 Å) bonds per nm², for the two new faces together.", "The slab's two sides differ, so its energy and stress are their means, and any pair of numbers is in the order of the terminations.", "The slab is bare and stoichiometric. A learned potential (PET-OMat) chose its cut and starting positions, from which r²SCAN relaxed it, with its middle held. A reconstruction may have been missed, and no other thickness was tried."], "values": {"mean_surface_energy_J_per_m2": 2.71, "work_function_eV": [3.31, 4.09], "mean_tensile_surface_stress_averaged_over_directions_N_per_m": 1.3, "outer_atoms_move_out_from_slab_middle_A": [{"Nb": -0.25}, {"Ni": -0.31}]}, "structure": {"cell": {"a": 13.134, "c": 5.042}, "sites": [["Nb", "4b", 0, 0.5, 0.25], ["Nb", "16k", 0.0698, 0.2934, 0], ["Nb", "16k", 0.085, 0.8353, 0], ["Ni", "8e", 0.25, 0.25, 0.25], ["Ni", "8h", 0.1306, 0.6306, 0], ["Ge", "4a", 0, 0, 0.25]], "relaxed_in": "r²SCAN", "starting_structure": "a calculated one from the Materials Project", "slab": {"atoms": 56, "thickness_A": 13.1, "surface_cell": {"a": 5.04, "b": 13.13, "gamma": 90.0}}}, "ground_state": {"method": "r²SCAN", "program": "dft", "energy_above_hull_meV_per_atom": 20, "magnetic_order": "none"}, "notes_on_the_results": {"notes": ["Another cut of this face gives 2.73 J/m², as the mean of its two sides.", "Another cut of this face gives 2.72 J/m²."]}, "run_times": {"this_property": ["The learned potential PET-OMat, first guess at the structure, which DFT may not use (28 atoms): 14 s on 4 vCPUs (Intel Xeon).", "The learned potential PET-OMat, screening and relaxations of candidate slabs, 3 runs (at most 112 atoms): from 58 s (1 face) to 3.3 min (9 faces) on 16 vCPUs (Intel Xeon), summing to 6.6 min.", "r²SCAN relaxation in a fixed cell, 6 runs (cell with vacuum): from 60 s (56 atoms, 24 k-points, 5 steps) to 5.1 min (84 atoms, 16 k-points, 6 steps) on 16 vCPUs (AMD EPYC), summing to 19 min.", "r²SCAN single point, 10 runs: from 74 s (28 atoms, 504 k-points) to 6.1 min (84 atoms, 36 k-points, cell with vacuum) on 16 vCPUs, summing to 32 min.", "Together these used 15 vCPU-hours.", "These runs were for 6 cuts of its faces together."]}}